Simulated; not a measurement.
{"material": "Cr on AlGaN₂(0001)", "family": "contacts to nitride semiconductors", "design": {"semiconductor": "AlGaN2", "face": "(0001)", "contact": "Cr"}, "name": "Cr on AlGaN₂(0001)", "semiconductor": "AlGaN2", "semiconductor_face": "(0001)", "contact": "Cr", "contact_structure": "bcc", "contact_space_group": "Im-3m", "spin": "none, so any magnetic order is left out", "terminating_element": null, "segregated_element": null, "method": "Periodic cells of alternating semiconductor and contact, each with two interfaces and its own orientation of the contact, which takes the strain. The learned potential PET-MAD chose each cell's endings and arrangement. Our DFT code then relaxed all but the semiconductor's middle in r²SCAN (PAW, 480 eV). A barrier joins r²SCAN's Fermi level to the bulk's HSE06 band edges through the electrostatic potential in that middle, with spin–orbit coupling in the valence edge. It is the named face's, and the interface energy is the mean of that face's and the opposite one's. The interface energy is against the bulk semiconductor and the strained contact, whose strain energy is the learned potential's, at the chemical potentials given, which are in the middle of any range that is left free, and against the pure element for any added atoms. That with no reservoir has each cell at the potentials that favour it least, of those that the two crystals allow with the difference between the two mixed elements held as given. A relaxation has settled once its forces are under 0.12 eV/Å and the next step promises under 0.03 eV, or once they are under 0.35 eV/Å and two steps have gained under 0.03 eV.", "check_against_measurements": {"summary": "This method failed its comparison with measurements on such contacts. Against published electron barriers of 13 contacts on GaN and AlN, it was 1.16 eV off (root mean square), though studies of n-type and p-type layers differ by more than that among themselves. Within one study, the difference between two contacts was 1.00 eV off, which is worse than the 0.42 eV of predicting none. AlGaN₂, BN, most compounds and interface energies are unchecked. That comparison came before the search was made to favour stoichiometric faces, and a rerun of most of its cases was still worse than predicting none. The calculated gaps of GaN and AlN are 3.15 and 5.61 eV, against a measured 3.43 (Liu et al., MRS Proceedings) and 6.02 (Physical Review B 82, 075208, 2010). So these values are this method's, and aren't known to be a real contact's.", "properties": {}}, "notes": ["across this face the ordered alloy is a stack of pure planes, and each face is tried with only three of its four endings, so which parent compound's layer the contact meets, and a surplus of up to a plane, needn't be a preference", "on this polar face the barrier is rough, as the potential's slope in the semiconductor's middle is followed in a straight line to the face", "every interface is clean and at 0 K; the search lets the outer 3 to 4 Å of each crystal mix, which for a reactive metal can take up most or all of the contact, as that may be only 11 Å thick", "the search is short and can miss the lowest arrangement, and the barriers have no image lowering or band bending", "the k-mesh is shifted to leave out the zone's centre, so states at a band's very edge aren't sampled; a negative barrier means that the Fermi level lies in the band, and its size is rough", "VASP supplied the band edges' small steps from the k-mesh to the true extrema, and the spin–orbit shift", "the two mixed elements' chemical potentials differ as the energies of formation of AlN and GaN do, or as nearly as the contact allows", "in choosing the cells, any more or less N than a stoichiometric face has was priced at whichever end of the semiconductor's range of chemical potentials favours it least", "AlGaN₂ is an ordered crystal, which stands for the alloy with equal parts", "the search could add or remove outer atoms, so the element that meets the contact needn't be the one that usually ends this face"], "caution": "Some of these results are doubtful; see the notes after them.", "electron_barrier_eV": 1.48, "hole_barrier_eV": 2.7, "hse06_band_gap_eV": 4.18, "interface_energy_J_per_m2": 1.71, "interface_energy_with_no_reservoir_J_per_m2": 2.36, "values_are": "means over the cells", "cells_without_a_result": 0, "barrier_standard_error_eV": 0.3, "barrier_standard_error_is": "from these cells' scatter", "chemical_potentials_against_the_elements_eV": {"Al": -2.6, "Ga": -0.65, "N": -0.65, "Cr": 0.0}, "cells": [{"contact_face": "(110)", "contact_strains_percent": [3.5, -2.4], "area_angstrom2": 51.4, "formula": "Al24Cr64Ga29N59", "electron_barrier_eV": 1.98, "hole_barrier_eV": 2.2, "interface_energy_J_per_m2": 1.63, "rough_electron_barrier_at_the_opposite_face_eV": 1.05, "k_mesh": [4, 4, 1], "largest_force_eV_per_angstrom": 0.076, "relaxation_settled": true, "thickest_mixed_layer_angstrom": 0.8, "contact_atoms": 64, "contact_atoms_over_3.6_angstrom_from_the_semiconductors": 36, "structure_from_the_learned_potential": {"lattice_angstrom": [[-6.291, 0.0, 0.0], [1.573, -8.172, 0.0], [-3.743, 3.013, 37.649]], "species": ["Cr", "Cr", "Cr", "Cr", "Cr", "Cr", "Cr", "Cr", "Cr", "Cr", "Cr", "Cr", "Cr", "Cr", "Cr", "Cr", "Cr", "Cr", "N", "N", "N", "N", "N", "Cr", "Ga", "Ga", "Ga", "Ga", "Ga", "N", "N", "N", "N", "N", "N", "Al", "Al", "Al", "Al", "Al", "Al", "N", "N", "N", "N", "N", "N", "Ga", "Ga", "Ga", "Ga", "Ga", "Ga", "N", "N", "N", "N", "N", "N", "Al", "Al", "Al", "Al", "Al", "Al", "N", "N", "N", "N", "N", "N", "Ga", "Ga", "Ga", "Ga", "Ga", "Ga", "N", "N", "N", "N", "N", "N", "Al", "Al", "Al", "Al", "Al", "Al", "N", "N", "N", "N", "N", "N", "Ga", "Ga", "Ga", "Ga", "Ga", "Ga", "N", "N", "N", "N", "N", "N", "Al", "Al", "Al", "Al", "Al", "Al", "N", "N", "N", "N", "N", "N", "Ga", "Ga", "Ga", "Ga", "Ga", "Ga", "N", "N", "N", "N", "N", "N", "Cr", "Cr", "Cr", "Cr", "Cr", "Cr", "Cr", "Cr", "Cr", "Cr", "Cr", "Cr", "Cr", "Cr", "Cr", "Cr", "Cr", "Cr", "Cr", "Cr", "Cr", "Cr", "Cr", "Cr", "Cr", "Cr", "Cr", "Cr", "Cr", "Cr", "Cr", "Cr", "Cr", "Cr", "Cr", "Cr", "Cr", "Cr", "Cr", "Cr", "Cr", "Cr", "Cr", "Cr", "Cr"], "cartesian_positions_angstrom": [[-2.283, -5.305, -14.087], [-5.068, -1.655, -14.074], [-1.766, -8.047, -14.068], [-0.546, -3.464, -14.054], [-1.13, -0.777, -14.05], [-4.089, -7.104, -14.05], [-0.073, -6.227, -14.055], [-2.856, -2.594, -14.042], [-4.56, -4.375, -14.03], [-5.443, -0.282, -12.228], [-0.78, -2.181, -12.179], [-4.308, -5.659, -12.159], [-0.262, -4.875, -12.14], [-2.161, -6.725, -12.094], [-2.5, -4.006, -12.022], [-4.898, -2.959, -11.944], [-3.173, -1.245, -11.942], [0.214, -7.541, -11.936], [0.527, -5.935, -10.804], [-1.332, -7.949, -10.663], [-2.929, -5.534, -10.593], [-1.906, -2.53, -10.602], [0.019, -0.078, -10.394], [-1.161, -6.193, -10.06], [-0.097, -3.582, -9.965], [-4.842, -1.286, -9.923], [-3.438, -3.567, -9.816], [-1.573, -0.878, -9.689], [-4.336, -6.53, -9.665], [-1.547, -6.334, -8.0], [-4.72, -0.936, -7.965], [-0.042, -3.625, -7.964], [-3.179, -3.635, -7.909], [-4.657, -6.362, -7.821], [-1.585, -0.903, -7.822], [0.002, -5.45, -7.342], [-1.599, -8.133, -7.342], [-3.079, -5.442, -7.29], [-4.748, -2.731, -7.297], [-1.601, -2.736, -7.3], [-6.272, -0.019, -7.266], [-3.126, -5.441, -5.426], [-4.73, -2.726, -5.436], [0.008, -5.445, -5.46], [-1.581, -2.73, -5.436], [-1.588, -8.164, -5.457], [0.003, -0.006, -5.414], [-4.71, -6.349, -4.752], [-0.008, -3.637, -4.744], [-1.56, -6.355, -4.745], [-3.152, -3.631, -4.739], [-4.715, -0.908, -4.738], [-1.585, -0.906, -4.752], [-4.718, -6.356, -2.798], [0.0, -3.632, -2.798], [-1.573, -6.356, -2.798], [-3.145, -3.632, -2.798], [-4.718, -0.908, -2.798], [-1.573, -0.908, -2.798], [-3.145, -5.448, -2.226], [-4.718, -2.724, -2.226], [0.0, -5.448, -2.226], [-1.573, -2.724, -2.226], [-1.573, -8.172, -2.226], [0.0, 0.0, -2.226], [-3.145, -5.448, -0.334], [-4.718, -2.724, -0.334], [0.0, -5.448, -0.334], [-1.573, -2.724, -0.334], [-1.573, -8.172, -0.334], [0.0, 0.0, -0.334], [-4.718, -6.356, 0.334], [0.0, -3.632, 0.334], [-1.573, -6.356, 0.334], [-3.145, -3.632, 0.334], [-4.718, -0.908, 0.334], [-1.573, -0.908, 0.334], [-4.718, -6.356, 2.3], [0.0, -3.632, 2.3], [-1.573, -6.356, 2.3], [-3.145, -3.632, 2.3], [-4.718, -0.908, 2.3], [-1.573, -0.908, 2.3], [-3.145, -5.448, 2.872], [-4.718, -2.724, 2.872], [0.0, -5.448, 2.872], [-1.573, -2.724, 2.872], [-1.573, -8.172, 2.872], [0.0, 0.0, 2.872], [-3.141, -5.446, 4.77], [-4.724, -2.723, 4.767], [0.003, -5.45, 4.768], [-1.577, -2.724, 4.77], [-1.576, -8.172, 4.77], [0.0, 0.004, 4.768], [-4.712, -6.352, 5.429], [-0.004, -3.636, 5.425], [-1.568, -6.355, 5.429], [-3.154, -3.629, 5.427], [-4.722, -0.909, 5.428], [-1.571, -0.905, 5.421], [-1.566, -0.904, 7.387], [-0.014, -3.643, 7.392], [-4.696, -6.346, 7.4], [-3.166, -3.624, 7.398], [-4.728, -0.912, 7.401], [-1.556, -6.359, 7.402], [-1.585, -2.723, 7.938], [-3.146, -0.011, 7.946], [-4.72, -8.156, 7.96], [-3.119, -5.437, 7.965], [-4.75, -2.728, 7.968], [0.021, -5.454, 7.971], [-1.605, -2.721, 9.822], [-3.15, -0.038, 9.839], [1.561, -8.126, 9.866], [-3.061, -5.413, 9.872], [0.055, -5.471, 9.884], [-4.808, -2.731, 9.886], [-1.564, -0.92, 10.482], [-4.746, -0.897, 10.491], [-3.184, -3.584, 10.501], [-1.512, -6.403, 10.506], [-0.094, -3.667, 10.537], [-4.627, -6.319, 10.539], [-1.419, -1.159, 12.4], [-4.871, -0.678, 12.406], [-1.309, -6.79, 12.419], [-3.377, -3.212, 12.417], [-0.626, -3.943, 12.42], [-4.145, -6.086, 12.432], [-2.95, -7.257, 13.472], [-1.786, -2.744, 13.483], [-0.006, -0.924, 13.57], [-3.522, -4.641, 13.575], [-1.245, -5.364, 13.589], [-4.045, -1.851, 13.59], [-0.707, -8.175, 13.588], [0.609, -3.606, 13.707], [0.903, -6.41, 13.705], [1.286, -7.741, 15.539], [0.25, -2.274, 15.547], [0.764, -5.01, 15.573], [-4.278, -0.455, 15.601], [-2.049, -1.391, 15.601], [-3.242, -5.932, 15.613], [-1.518, -4.086, 15.616], [-3.732, -3.195, 15.652], [-1.032, -6.827, 15.655], [-1.24, -5.465, 17.59], [1.024, -6.375, 17.598], [-3.014, -7.286, 17.588], [-2.286, -0.015, 17.591], [-0.02, -0.924, 17.59], [-4.045, -1.833, 17.593], [-1.748, -2.734, 17.588], [0.506, -3.646, 17.598], [-3.524, -4.556, 17.589], [-0.99, -6.83, 19.596], [1.29, -7.735, 19.595], [-4.303, -0.472, 19.592], [-2.028, -1.377, 19.595], [0.241, -2.286, 19.594], [-3.777, -3.194, 19.597], [-1.51, -4.103, 19.591], [0.762, -5.012, 19.595], [-3.255, -5.919, 19.594], [-2.293, -0.011, 21.585], [-0.02, -0.922, 21.599], [-4.031, -1.833, 21.584], [-1.776, -2.738, 21.592], [0.491, -3.649, 21.594], [-3.52, -4.559, 21.588], [-1.252, -5.466, 21.591], [1.026, -6.373, 21.59], [-2.995, -7.283, 21.606]]}, "structure_relaxed_in_r2scan": {"lattice_angstrom": [[-6.291, 0.0, 0.0], [1.573, -8.172, 0.0], [-3.723, 3.034, 37.659]], "species": ["Cr", "Cr", "Cr", "Cr", "Cr", "Cr", "Cr", "Cr", "Cr", "Cr", "Cr", "Cr", "Cr", "Cr", "Cr", "Cr", "Cr", "Cr", "N", "N", "N", "N", "N", "Cr", "Ga", "Ga", "Ga", "Ga", "Ga", "N", "N", "N", "N", "N", "N", "Al", "Al", "Al", "Al", "Al", "Al", "N", "N", "N", "N", "N", "N", "Ga", "Ga", "Ga", "Ga", "Ga", "Ga", "N", "N", "N", "N", "N", "N", "Al", "Al", "Al", "Al", "Al", "Al", "N", "N", "N", "N", "N", "N", "Ga", "Ga", "Ga", "Ga", "Ga", "Ga", "N", "N", "N", "N", "N", "N", "Al", "Al", "Al", "Al", "Al", "Al", "N", "N", "N", "N", "N", "N", "Ga", "Ga", "Ga", "Ga", "Ga", "Ga", "N", "N", "N", "N", "N", "N", "Al", "Al", "Al", "Al", "Al", "Al", "N", "N", "N", "N", "N", "N", "Ga", "Ga", "Ga", "Ga", "Ga", "Ga", "N", "N", "N", "N", "N", "N", "Cr", "Cr", "Cr", "Cr", "Cr", "Cr", "Cr", "Cr", "Cr", "Cr", "Cr", "Cr", "Cr", "Cr", "Cr", "Cr", "Cr", "Cr", "Cr", "Cr", "Cr", "Cr", "Cr", "Cr", "Cr", "Cr", "Cr", "Cr", "Cr", "Cr", "Cr", "Cr", "Cr", "Cr", "Cr", "Cr", "Cr", "Cr", "Cr", "Cr", "Cr", "Cr", "Cr", "Cr", "Cr"], "cartesian_positions_angstrom": [[-2.313, -5.338, -14.105], [-5.097, -1.687, -14.067], [-1.789, -8.07, -14.05], [-0.556, -3.49, -14.084], [-1.14, -0.8, -14.061], [-4.109, -7.142, -14.065], [-0.076, -6.244, -14.073], [-2.869, -2.616, -14.049], [-4.566, -4.398, -14.037], [-5.46, -0.311, -12.215], [-0.828, -2.21, -12.196], [-4.299, -5.701, -12.196], [-0.31, -4.893, -12.15], [-2.168, -6.713, -12.106], [-2.502, -3.986, -12.044], [-4.917, -3.004, -11.931], [-3.165, -1.234, -11.975], [0.213, -7.566, -11.958], [0.563, -5.973, -10.857], [-1.363, -7.965, -10.681], [-2.911, -5.508, -10.582], [-1.894, -2.584, -10.572], [0.02, -0.103, -10.352], [-1.103, -6.167, -10.104], [-0.169, -3.661, -9.916], [-4.864, -1.351, -9.924], [-3.469, -3.61, -9.821], [-1.605, -0.893, -9.709], [-4.302, -6.538, -9.672], [-1.54, -6.337, -7.964], [-4.718, -0.943, -7.943], [-0.032, -3.605, -7.887], [-3.184, -3.637, -7.889], [-4.658, -6.36, -7.818], [-1.598, -0.906, -7.823], [-0.0, -5.44, -7.352], [-1.604, -8.132, -7.354], [-3.074, -5.444, -7.298], [-4.746, -2.729, -7.288], [-1.604, -2.736, -7.301], [-6.276, -0.024, -7.292], [-3.126, -5.441, -5.412], [-4.724, -2.723, -5.41], [0.012, -5.446, -5.44], [-1.586, -2.726, -5.418], [-1.587, -8.165, -5.445], [0.001, -0.009, -5.414], [-4.708, -6.352, -4.766], [-0.008, -3.636, -4.757], [-1.557, -6.355, -4.759], [-3.152, -3.632, -4.746], [-4.715, -0.906, -4.749], [-1.587, -0.904, -4.763], [-4.718, -6.356, -2.798], [0.0, -3.632, -2.798], [-1.573, -6.356, -2.798], [-3.145, -3.632, -2.798], [-4.718, -0.908, -2.798], [-1.573, -0.908, -2.798], [-3.145, -5.448, -2.226], [-4.718, -2.724, -2.226], [0.0, -5.448, -2.226], [-1.573, -2.724, -2.226], [-1.573, -8.172, -2.226], [0.0, 0.0, -2.226], [-3.145, -5.448, -0.334], [-4.718, -2.724, -0.334], [0.0, -5.448, -0.334], [-1.573, -2.724, -0.334], [-1.573, -8.172, -0.334], [0.0, 0.0, -0.334], [-4.718, -6.356, 0.334], [0.0, -3.632, 0.334], [-1.573, -6.356, 0.334], [-3.145, -3.632, 0.334], [-4.718, -0.908, 0.334], [-1.573, -0.908, 0.334], [-4.718, -6.356, 2.3], [0.0, -3.632, 2.3], [-1.573, -6.356, 2.3], [-3.145, -3.632, 2.3], [-4.718, -0.908, 2.3], [-1.573, -0.908, 2.3], [-3.145, -5.448, 2.872], [-4.718, -2.724, 2.872], [0.0, -5.448, 2.872], [-1.573, -2.724, 2.872], [-1.573, -8.172, 2.872], [0.0, 0.0, 2.872], [-3.14, -5.446, 4.762], [-4.725, -2.723, 4.76], [0.004, -5.45, 4.76], [-1.578, -2.724, 4.762], [-1.576, -8.172, 4.763], [0.001, 0.004, 4.76], [-4.711, -6.352, 5.433], [-0.005, -3.636, 5.429], [-1.567, -6.355, 5.433], [-3.155, -3.63, 5.432], [-4.722, -0.909, 5.432], [-1.571, -0.905, 5.426], [-1.568, -0.906, 7.378], [-0.018, -3.644, 7.383], [-4.695, -6.347, 7.39], [-3.169, -3.626, 7.388], [-4.728, -0.912, 7.39], [-1.556, -6.36, 7.392], [-1.589, -2.725, 7.951], [-3.146, -0.011, 7.96], [-4.721, -8.158, 7.973], [-3.118, -5.439, 7.978], [-4.753, -2.728, 7.98], [0.021, -5.455, 7.982], [-1.619, -2.725, 9.823], [-3.151, -0.04, 9.841], [1.56, -8.127, 9.865], [-3.051, -5.415, 9.874], [0.063, -5.47, 9.879], [-4.818, -2.73, 9.881], [-1.564, -0.924, 10.505], [-4.749, -0.898, 10.51], [-3.198, -3.586, 10.519], [-1.5, -6.406, 10.523], [-0.105, -3.67, 10.55], [-4.619, -6.32, 10.554], [-1.419, -1.156, 12.406], [-4.871, -0.696, 12.412], [-1.218, -6.78, 12.422], [-3.456, -3.237, 12.422], [-0.652, -3.936, 12.424], [-4.121, -6.095, 12.44], [-2.983, -7.308, 13.506], [-1.768, -2.715, 13.518], [-0.01, -0.93, 13.659], [-3.551, -4.647, 13.584], [-1.215, -5.372, 13.588], [-4.05, -1.861, 13.603], [-0.699, -8.18, 13.601], [0.608, -3.622, 13.721], [0.906, -6.406, 13.726], [1.289, -7.743, 15.585], [0.25, -2.288, 15.593], [0.765, -5.016, 15.606], [-4.28, -0.467, 15.628], [-2.05, -1.388, 15.626], [-3.249, -5.937, 15.625], [-1.513, -4.088, 15.626], [-3.722, -3.202, 15.663], [-1.036, -6.824, 15.664], [-1.24, -5.464, 17.605], [1.016, -6.378, 17.626], [-3.006, -7.287, 17.611], [-2.278, -0.018, 17.608], [-0.021, -0.928, 17.617], [-4.045, -1.838, 17.611], [-1.748, -2.744, 17.617], [0.511, -3.648, 17.621], [-3.519, -4.566, 17.605], [-0.992, -6.836, 19.619], [1.297, -7.739, 19.602], [-4.293, -0.471, 19.602], [-2.025, -1.384, 19.611], [0.249, -2.292, 19.601], [-3.78, -3.194, 19.609], [-1.506, -4.108, 19.607], [0.764, -5.02, 19.596], [-3.251, -5.92, 19.609], [-2.286, -0.013, 21.584], [-0.01, -0.924, 21.604], [-4.023, -1.834, 21.586], [-1.769, -2.733, 21.585], [0.495, -3.657, 21.603], [-3.524, -4.564, 21.595], [-1.242, -5.469, 21.598], [1.024, -6.384, 21.597], [-2.994, -7.284, 21.618]]}}, {"contact_face": "(110)", "contact_strains_percent": [3.2, -2.2], "area_angstrom2": 68.5, "formula": "Al32Cr84Ga39N79", "electron_barrier_eV": 1.91, "hole_barrier_eV": 2.28, "interface_energy_J_per_m2": 1.73, "rough_electron_barrier_at_the_opposite_face_eV": 1.68, "k_mesh": [4, 4, 1], "largest_force_eV_per_angstrom": 0.112, "relaxation_settled": true, "thickest_mixed_layer_angstrom": 0.0, "contact_atoms": 84, "contact_atoms_over_3.6_angstrom_from_the_semiconductors": 49, "structure_from_the_learned_potential": {"lattice_angstrom": [[-6.291, 0.0, 0.0], [3.145, -10.896, 0.0], [-2.205, 1.643, 37.806]], "species": ["Cr", "Cr", "Cr", "Cr", "Cr", "Cr", "Cr", "Cr", "Cr", "Cr", "Cr", "Cr", "Cr", "Cr", "Cr", "Cr", "Cr", "Cr", "Cr", "Cr", "Cr", "Cr", "Cr", "Cr", "N", "N", "N", "N", "N", "N", "N", "Ga", "Ga", "Ga", "Ga", "Ga", "Ga", "Ga", "N", "N", "N", "N", "N", "N", "N", "N", "Al", "Al", "Al", "Al", "Al", "Al", "Al", "Al", "N", "N", "N", "N", "N", "N", "N", "N", "Ga", "Ga", "Ga", "Ga", "Ga", "Ga", "Ga", "Ga", "N", "N", "N", "N", "N", "N", "N", "N", "Al", "Al", "Al", "Al", "Al", "Al", "Al", "Al", "N", "N", "N", "N", "N", "N", "N", "N", "Ga", "Ga", "Ga", "Ga", "Ga", "Ga", "Ga", "Ga", "N", "N", "N", "N", "N", "N", "N", "N", "Al", "Al", "Al", "Al", "Al", "Al", "Al", "Al", "N", "N", "N", "N", "N", "N", "N", "N", "Ga", "Ga", "Ga", "Ga", "Ga", "Ga", "Ga", "Ga", "N", "N", "N", "N", "N", "N", "N", "N", "Al", "Al", "Al", "Al", "Al", "Al", "Al", "Al", "N", "N", "N", "N", "N", "N", "N", "N", "Ga", "Ga", "Ga", "Ga", "Ga", "Ga", "Ga", "Ga", "N", "N", "N", "N", "N", "N", "N", "N", "Cr", "Cr", "Cr", "Cr", "Cr", "Cr", "Cr", "Cr", "Cr", "Cr", "Cr", "Cr", "Cr", "Cr", "Cr", "Cr", "Cr", "Cr", "Cr", "Cr", "Cr", "Cr", "Cr", "Cr", "Cr", "Cr", "Cr", "Cr", "Cr", "Cr", "Cr", "Cr", "Cr", "Cr", "Cr", "Cr", "Cr", "Cr", "Cr", "Cr", "Cr", "Cr", "Cr", "Cr", "Cr", "Cr", "Cr", "Cr", "Cr", "Cr", "Cr", "Cr", "Cr", "Cr", "Cr", "Cr", "Cr", "Cr", "Cr", "Cr"], "cartesian_positions_angstrom": [[-4.094, -3.93, -14.291], [0.624, -5.727, -14.247], [-3.291, -6.659, -14.225], [1.359, -8.49, -14.212], [-1.726, -4.847, -14.229], [-0.155, -10.305, -14.209], [-4.93, -1.203, -14.204], [-0.151, -3.009, -14.197], [-2.552, -2.133, -14.193], [-0.95, -7.578, -14.188], [-2.561, -9.381, -14.151], [-0.994, -0.316, -14.16], [1.087, -7.191, -12.353], [0.339, -4.528, -12.359], [-2.158, -3.407, -12.356], [-2.993, -8.0, -12.314], [-2.086, -10.736, -12.272], [-1.264, -6.289, -12.238], [-3.64, -5.301, -12.283], [-3.065, -0.65, -12.211], [-4.516, -2.63, -12.176], [-0.66, -1.643, -12.188], [-0.628, -8.933, -12.084], [1.709, -9.907, -12.055], [1.785, -8.172, -10.869], [-1.682, -7.954, -10.84], [-0.07, -0.029, -10.657], [-0.038, -5.513, -10.592], [-1.553, -2.735, -10.543], [-3.156, -5.445, -10.406], [-4.765, -2.764, -10.318], [-4.582, -0.857, -9.931], [-1.791, -0.815, -9.895], [-3.053, -9.084, -9.865], [1.545, -6.438, -9.827], [-3.15, -3.635, -9.772], [-0.059, -3.659, -9.769], [-1.593, -6.368, -9.709], [-3.128, -9.068, -7.964], [-1.582, -0.9, -7.96], [-4.711, -0.885, -7.966], [1.564, -6.375, -7.905], [-0.013, -3.653, -7.854], [-1.571, -6.367, -7.838], [-3.134, -3.632, -7.852], [0.003, -9.08, -7.835], [-3.145, -10.893, -7.365], [1.527, -8.217, -7.334], [-0.003, -10.833, -7.333], [-4.72, -2.701, -7.326], [-1.512, -8.221, -7.304], [-3.158, -5.458, -7.279], [-1.575, -2.704, -7.293], [0.006, -5.462, -7.263], [-1.586, -8.172, -5.416], [-3.152, -5.444, -5.416], [-4.724, -2.714, -5.444], [1.59, -8.171, -5.433], [0.003, -5.453, -5.403], [-1.571, -2.714, -5.422], [-3.147, -0.017, -5.433], [-0.002, 0.002, -5.474], [-3.146, -9.082, -4.754], [1.577, -6.372, -4.741], [0.002, -3.626, -4.75], [0.004, -9.083, -4.78], [-1.579, -6.366, -4.744], [-3.151, -3.621, -4.754], [-4.72, -0.899, -4.759], [-1.574, -0.896, -4.754], [-3.145, -9.08, -2.798], [1.573, -6.356, -2.798], [0.0, -3.632, -2.798], [0.0, -9.08, -2.798], [-1.573, -6.356, -2.798], [-3.145, -3.632, -2.798], [-4.718, -0.908, -2.798], [-1.573, -0.908, -2.798], [-1.573, -8.172, -2.226], [-3.145, -5.448, -2.226], [-4.718, -2.724, -2.226], [1.573, -8.172, -2.226], [0.0, -5.448, -2.226], [-1.573, -2.724, -2.226], [-3.145, 0.0, -2.226], [0.0, 0.0, -2.226], [-1.573, -8.172, -0.334], [-3.145, -5.448, -0.334], [-4.718, -2.724, -0.334], [1.573, -8.172, -0.334], [0.0, -5.448, -0.334], [-1.573, -2.724, -0.334], [-3.145, 0.0, -0.334], [0.0, 0.0, -0.334], [-3.145, -9.08, 0.334], [1.573, -6.356, 0.334], [0.0, -3.632, 0.334], [0.0, -9.08, 0.334], [-1.573, -6.356, 0.334], [-3.145, -3.632, 0.334], [-4.718, -0.908, 0.334], [-1.573, -0.908, 0.334], [-3.145, -9.08, 2.3], [1.573, -6.356, 2.3], [0.0, -3.632, 2.3], [0.0, -9.08, 2.3], [-1.573, -6.356, 2.3], [-3.145, -3.632, 2.3], [-4.718, -0.908, 2.3], [-1.573, -0.908, 2.3], [-1.573, -8.172, 2.872], [-3.145, -5.448, 2.872], [-4.718, -2.724, 2.872], [1.573, -8.172, 2.872], [0.0, -5.448, 2.872], [-1.573, -2.724, 2.872], [-3.145, 0.0, 2.872], [0.0, 0.0, 2.872], [-1.573, -8.172, 4.772], [-3.14, -5.447, 4.772], [-4.726, -2.721, 4.766], [1.574, -8.171, 4.769], [0.006, -5.449, 4.769], [-1.579, -2.724, 4.771], [-3.151, 0.0, 4.768], [-0.004, 0.004, 4.77], [-3.147, -9.077, 5.431], [1.58, -6.356, 5.43], [-0.004, -3.634, 5.423], [0.003, -9.08, 5.425], [-1.564, -6.355, 5.427], [-3.157, -3.629, 5.424], [-4.724, -0.906, 5.427], [-1.577, -0.904, 5.423], [-1.581, -0.904, 7.391], [0.012, -9.085, 7.394], [-0.014, -3.638, 7.39], [-4.732, -0.906, 7.399], [-1.546, -6.358, 7.4], [-3.175, -3.626, 7.395], [-3.146, -9.075, 7.407], [1.599, -6.356, 7.402], [-1.593, -2.725, 7.93], [-1.557, -8.18, 7.952], [-3.158, -0.003, 7.96], [3.134, -10.892, 7.96], [1.571, -8.166, 7.975], [-3.114, -5.441, 7.954], [0.031, -5.45, 7.965], [-4.754, -2.716, 7.972], [-1.621, -2.725, 9.809], [-1.542, -8.206, 9.845], [-3.171, -0.016, 9.864], [1.561, -8.153, 9.895], [3.116, -10.884, 9.868], [-3.048, -5.422, 9.854], [0.081, -5.46, 9.874], [-4.815, -2.704, 9.891], [-3.14, -9.062, 10.476], [-1.595, -0.931, 10.465], [-3.198, -3.596, 10.48], [0.011, -9.111, 10.556], [-1.487, -6.391, 10.49], [1.68, -6.329, 10.529], [-0.098, -3.656, 10.524], [-4.756, -0.884, 10.554], [-3.129, -8.898, 12.397], [-0.714, -3.919, 12.375], [-4.044, -6.153, 12.394], [-1.594, -1.146, 12.39], [-3.471, -3.291, 12.386], [-1.195, -6.754, 12.389], [0.074, -9.397, 12.53], [-4.801, -0.642, 12.533], [-2.81, -7.262, 13.443], [-1.916, -2.778, 13.452], [-2.868, -0.23, 13.466], [-1.861, -9.816, 13.463], [-0.186, -0.923, 13.514], [1.749, -9.129, 13.52], [-3.534, -4.697, 13.58], [-1.221, -5.349, 13.588], [-4.272, -2.093, 13.613], [-0.471, -7.97, 13.631], [1.055, -6.371, 13.726], [0.466, -3.672, 13.723], [2.346, -10.469, 15.406], [1.543, -7.771, 15.525], [0.002, -2.271, 15.528], [-2.372, -1.394, 15.527], [-2.378, -8.65, 15.533], [0.77, -5.022, 15.625], [-3.154, -5.954, 15.613], [-1.598, -4.093, 15.615], [-0.046, -9.586, 15.589], [-4.699, -0.46, 15.584], [-3.886, -3.227, 15.65], [-0.866, -6.82, 15.662], [-2.741, -0.019, 17.538], [-0.411, -0.93, 17.552], [-4.333, -1.84, 17.564], [-1.95, -2.745, 17.578], [0.382, -3.655, 17.595], [-3.55, -4.57, 17.604], [-1.202, -5.476, 17.604], [1.158, -6.392, 17.601], [-2.802, -7.3, 17.586], [-0.419, -8.205, 17.571], [1.951, -9.114, 17.56], [-2.01, -10.025, 17.542], [-2.372, -1.383, 19.569], [-0.008, -2.291, 19.575], [-3.939, -3.201, 19.577], [-1.587, -4.112, 19.585], [0.771, -5.024, 19.59], [-3.167, -5.935, 19.592], [-0.815, -6.846, 19.594], [1.546, -7.753, 19.585], [-2.383, -8.659, 19.585], [-0.027, -9.565, 19.573], [2.337, -10.469, 19.576], [-4.73, -0.477, 19.566], [-1.983, -2.748, 21.569], [0.385, -3.657, 21.566], [-3.551, -4.569, 21.577], [-1.196, -5.488, 21.578], [1.161, -6.39, 21.589], [-2.788, -7.301, 21.598], [-0.408, -8.209, 21.588], [1.932, -9.111, 21.588], [-1.992, -10.006, 21.587], [-2.781, -0.024, 21.593], [-0.41, -0.932, 21.576], [-4.326, -1.834, 21.574]]}, "structure_relaxed_in_r2scan": {"lattice_angstrom": [[-6.291, 0.0, 0.0], [3.145, -10.896, 0.0], [-2.141, 1.614, 37.822]], "species": ["Cr", "Cr", "Cr", "Cr", "Cr", "Cr", "Cr", "Cr", "Cr", "Cr", "Cr", "Cr", "Cr", "Cr", "Cr", "Cr", "Cr", "Cr", "Cr", "Cr", "Cr", "Cr", "Cr", "Cr", "N", "N", "N", "N", "N", "N", "N", "Ga", "Ga", "Ga", "Ga", "Ga", "Ga", "Ga", "N", "N", "N", "N", "N", "N", "N", "N", "Al", "Al", "Al", "Al", "Al", "Al", "Al", "Al", "N", "N", "N", "N", "N", "N", "N", "N", "Ga", "Ga", "Ga", "Ga", "Ga", "Ga", "Ga", "Ga", "N", "N", "N", "N", "N", "N", "N", "N", "Al", "Al", "Al", "Al", "Al", "Al", "Al", "Al", "N", "N", "N", "N", "N", "N", "N", "N", "Ga", "Ga", "Ga", "Ga", "Ga", "Ga", "Ga", "Ga", "N", "N", "N", "N", "N", "N", "N", "N", "Al", "Al", "Al", "Al", "Al", "Al", "Al", "Al", "N", "N", "N", "N", "N", "N", "N", "N", "Ga", "Ga", "Ga", "Ga", "Ga", "Ga", "Ga", "Ga", "N", "N", "N", "N", "N", "N", "N", "N", "Al", "Al", "Al", "Al", "Al", "Al", "Al", "Al", "N", "N", "N", "N", "N", "N", "N", "N", "Ga", "Ga", "Ga", "Ga", "Ga", "Ga", "Ga", "Ga", "N", "N", "N", "N", "N", "N", "N", "N", "Cr", "Cr", "Cr", "Cr", "Cr", "Cr", "Cr", "Cr", "Cr", "Cr", "Cr", "Cr", "Cr", "Cr", "Cr", "Cr", "Cr", "Cr", "Cr", "Cr", "Cr", "Cr", "Cr", "Cr", "Cr", "Cr", "Cr", "Cr", "Cr", "Cr", "Cr", "Cr", "Cr", "Cr", "Cr", "Cr", "Cr", "Cr", "Cr", "Cr", "Cr", "Cr", "Cr", "Cr", "Cr", "Cr", "Cr", "Cr", "Cr", "Cr", "Cr", "Cr", "Cr", "Cr", "Cr", "Cr", "Cr", "Cr", "Cr", "Cr"], "cartesian_positions_angstrom": [[-4.127, -3.906, -14.301], [0.582, -5.716, -14.239], [-3.333, -6.638, -14.233], [1.308, -8.474, -14.216], [-1.769, -4.828, -14.23], [-0.218, -10.283, -14.22], [-4.96, -1.191, -14.202], [-0.193, -2.992, -14.203], [-2.607, -2.098, -14.204], [-1.003, -7.568, -14.169], [-2.618, -9.373, -14.187], [-1.042, -0.297, -14.185], [1.072, -7.166, -12.339], [0.333, -4.495, -12.38], [-2.205, -3.368, -12.376], [-3.039, -8.0, -12.332], [-2.177, -10.7, -12.252], [-1.384, -6.198, -12.178], [-3.648, -5.297, -12.292], [-3.118, -0.623, -12.188], [-4.531, -2.653, -12.184], [-0.68, -1.643, -12.259], [-0.719, -8.925, -12.127], [1.64, -9.871, -12.064], [1.768, -8.184, -10.859], [-1.704, -7.944, -10.838], [-0.103, 0.021, -10.636], [-0.041, -5.513, -10.571], [-1.552, -2.771, -10.522], [-3.121, -5.471, -10.397], [-4.772, -2.786, -10.302], [-4.573, -0.87, -9.959], [-1.805, -0.847, -9.928], [-3.072, -9.07, -9.852], [1.559, -6.437, -9.841], [-3.149, -3.65, -9.782], [-0.056, -3.675, -9.756], [-1.566, -6.392, -9.684], [-3.132, -9.061, -7.945], [-1.588, -0.902, -7.958], [-4.713, -0.882, -7.969], [1.564, -6.372, -7.904], [-0.016, -3.656, -7.833], [-1.568, -6.372, -7.814], [-3.136, -3.636, -7.844], [0.0, -9.074, -7.818], [-3.15, -10.896, -7.379], [1.526, -8.21, -7.331], [-0.003, -10.836, -7.35], [-4.719, -2.698, -7.338], [-1.518, -8.223, -7.293], [-3.159, -5.454, -7.282], [-1.581, -2.702, -7.298], [0.01, -5.462, -7.259], [-1.585, -8.172, -5.4], [-3.15, -5.443, -5.408], [-4.724, -2.713, -5.441], [1.589, -8.169, -5.423], [0.005, -5.454, -5.392], [-1.57, -2.714, -5.416], [-3.147, -0.017, -5.431], [-0.002, 0.0, -5.47], [-3.147, -9.085, -4.758], [1.579, -6.37, -4.743], [0.003, -3.624, -4.757], [0.005, -9.087, -4.783], [-1.579, -6.364, -4.747], [-3.15, -3.619, -4.76], [-4.72, -0.899, -4.767], [-1.574, -0.896, -4.762], [-3.145, -9.08, -2.798], [1.573, -6.356, -2.798], [0.0, -3.632, -2.798], [0.0, -9.08, -2.798], [-1.573, -6.356, -2.798], [-3.145, -3.632, -2.798], [-4.718, -0.908, -2.798], [-1.573, -0.908, -2.798], [-1.573, -8.172, -2.226], [-3.145, -5.448, -2.226], [-4.718, -2.724, -2.226], [1.573, -8.172, -2.226], [0.0, -5.448, -2.226], [-1.573, -2.724, -2.226], [-3.145, 0.0, -2.226], [0.0, 0.0, -2.226], [-1.573, -8.172, -0.334], [-3.145, -5.448, -0.334], [-4.718, -2.724, -0.334], [1.573, -8.172, -0.334], [0.0, -5.448, -0.334], [-1.573, -2.724, -0.334], [-3.145, 0.0, -0.334], [0.0, 0.0, -0.334], [-3.145, -9.08, 0.334], [1.573, -6.356, 0.334], [0.0, -3.632, 0.334], [0.0, -9.08, 0.334], [-1.573, -6.356, 0.334], [-3.145, -3.632, 0.334], [-4.718, -0.908, 0.334], [-1.573, -0.908, 0.334], [-3.145, -9.08, 2.3], [1.573, -6.356, 2.3], [0.0, -3.632, 2.3], [0.0, -9.08, 2.3], [-1.573, -6.356, 2.3], [-3.145, -3.632, 2.3], [-4.718, -0.908, 2.3], [-1.573, -0.908, 2.3], [-1.573, -8.172, 2.872], [-3.145, -5.448, 2.872], [-4.718, -2.724, 2.872], [1.573, -8.172, 2.872], [0.0, -5.448, 2.872], [-1.573, -2.724, 2.872], [-3.145, 0.0, 2.872], [0.0, 0.0, 2.872], [-1.567, -8.17, 4.766], [-3.136, -5.447, 4.767], [-4.727, -2.723, 4.763], [1.577, -8.168, 4.764], [0.009, -5.45, 4.766], [-1.58, -2.726, 4.765], [-3.151, 0.001, 4.763], [-0.004, 0.004, 4.762], [-3.142, -9.076, 5.429], [1.585, -6.354, 5.436], [-0.007, -3.635, 5.428], [0.008, -9.078, 5.428], [-1.562, -6.354, 5.434], [-3.158, -3.631, 5.43], [-4.725, -0.908, 5.426], [-1.577, -0.907, 5.421], [-1.585, -0.91, 7.375], [0.021, -9.081, 7.388], [-0.024, -3.641, 7.387], [-4.738, -0.91, 7.385], [-1.541, -6.357, 7.398], [-3.178, -3.629, 7.391], [-3.137, -9.074, 7.39], [1.606, -6.348, 7.4], [-1.601, -2.727, 7.948], [-1.551, -8.178, 7.96], [-3.16, -0.007, 7.952], [3.126, -10.891, 7.954], [1.587, -8.16, 7.977], [-3.105, -5.439, 7.982], [0.035, -5.45, 7.985], [-4.76, -2.723, 7.976], [-1.648, -2.727, 9.824], [-1.525, -8.203, 9.846], [-3.183, -0.025, 9.837], [1.595, -8.141, 9.882], [3.087, -10.877, 9.845], [-3.019, -5.417, 9.881], [0.1, -5.461, 9.887], [-4.836, -2.717, 9.879], [-3.122, -9.066, 10.495], [-1.613, -0.928, 10.488], [-3.226, -3.589, 10.527], [0.044, -9.115, 10.519], [-1.453, -6.403, 10.54], [1.706, -6.329, 10.556], [-0.123, -3.661, 10.544], [-4.783, -0.885, 10.508], [-3.072, -8.917, 12.412], [-0.756, -3.93, 12.397], [-3.992, -6.148, 12.425], [-1.642, -1.136, 12.404], [-3.628, -3.262, 12.427], [-1.033, -6.798, 12.425], [0.242, -9.387, 12.434], [-4.938, -0.67, 12.432], [-2.785, -7.318, 13.485], [-1.926, -2.745, 13.493], [-2.772, -0.083, 13.527], [-1.953, -9.987, 13.519], [-0.273, -0.942, 13.629], [1.841, -9.119, 13.631], [-3.555, -4.677, 13.6], [-1.176, -5.385, 13.602], [-4.281, -1.936, 13.629], [-0.441, -8.135, 13.637], [1.047, -6.406, 13.726], [0.498, -3.663, 13.718], [2.357, -10.478, 15.532], [1.553, -7.765, 15.572], [0.012, -2.296, 15.571], [-2.362, -1.403, 15.591], [-2.364, -8.654, 15.592], [0.78, -5.03, 15.618], [-3.149, -5.959, 15.63], [-1.582, -4.1, 15.629], [-0.043, -9.58, 15.643], [-4.688, -0.481, 15.642], [-3.872, -3.232, 15.669], [-0.857, -6.829, 15.673], [-2.736, -0.034, 17.597], [-0.394, -0.939, 17.604], [-4.327, -1.846, 17.603], [-1.939, -2.756, 17.611], [0.398, -3.665, 17.624], [-3.542, -4.577, 17.618], [-1.185, -5.482, 17.617], [1.166, -6.398, 17.629], [-2.787, -7.301, 17.615], [-0.401, -8.213, 17.606], [1.959, -9.117, 17.61], [-1.994, -10.022, 17.607], [-2.361, -1.388, 19.602], [0.003, -2.296, 19.605], [-3.924, -3.213, 19.607], [-1.578, -4.115, 19.611], [0.783, -5.03, 19.603], [-3.147, -5.942, 19.619], [-0.802, -6.844, 19.626], [1.56, -7.756, 19.608], [-2.367, -8.663, 19.61], [-0.015, -9.568, 19.609], [2.345, -10.469, 19.607], [-4.715, -0.485, 19.606], [-1.964, -2.759, 21.587], [0.399, -3.663, 21.595], [-3.533, -4.576, 21.608], [-1.181, -5.496, 21.604], [1.178, -6.4, 21.622], [-2.778, -7.304, 21.618], [-0.398, -8.211, 21.602], [1.948, -9.121, 21.618], [-1.988, -10.011, 21.607], [-2.766, -0.03, 21.619], [-0.392, -0.938, 21.6], [-4.313, -1.844, 21.589]]}}, {"contact_face": "(100)", "contact_strains_percent": [-2.7, -3.7], "area_angstrom2": 60.0, "formula": "Al28Cr72Ga28N64", "electron_barrier_eV": 1.36, "hole_barrier_eV": 2.82, "interface_energy_J_per_m2": 1.54, "rough_electron_barrier_at_the_opposite_face_eV": 1.19, "k_mesh": [6, 2, 1], "largest_force_eV_per_angstrom": 0.108, "relaxation_settled": true, "thickest_mixed_layer_angstrom": 0.0, "contact_atoms": 72, "contact_atoms_over_3.6_angstrom_from_the_semiconductors": 42, "structure_from_the_learned_potential": {"lattice_angstrom": [[0.0, 5.448, 0.0], [-11.009, -2.724, 0.0], [-1.551, 1.429, 34.363]], "species": ["Cr", "Cr", "Cr", "Cr", "Cr", "Cr", "Cr", "Cr", "Cr", "Cr", "Cr", "Cr", "Cr", "Cr", "Cr", "Cr", "Cr", "Cr", "Cr", "Cr", "Cr", "Cr", "Cr", "Cr", "N", "N", "N", "N", "N", "N", "N", "Ga", "Ga", "Ga", "Ga", "Ga", "Ga", "Ga", "N", "N", "N", "N", "N", "N", "N", "Al", "Al", "Al", "Al", "Al", "Al", "Al", "N", "N", "N", "N", "N", "N", "N", "Ga", "Ga", "Ga", "Ga", "Ga", "Ga", "Ga", "N", "N", "N", "N", "N", "N", "N", "Al", "Al", "Al", "Al", "Al", "Al", "Al", "N", "N", "N", "N", "N", "N", "N", "Ga", "Ga", "Ga", "Ga", "Ga", "Ga", "Ga", "N", "N", "N", "N", "N", "N", "N", "Al", "Al", "Al", "Al", "Al", "Al", "Al", "N", "N", "N", "N", "N", "N", "N", "Ga", "Ga", "Ga", "Ga", "Ga", "Ga", "Ga", "N", "N", "Al", "Al", "Al", "N", "N", "N", "N", "N", "Al", "Al", "Al", "Al", "N", "N", "N", "N", "N", "N", "N", "N", "Cr", "Cr", "Cr", "Cr", "Cr", "Cr", "Cr", "Cr", "Cr", "Cr", "Cr", "Cr", "Cr", "Cr", "Cr", "Cr", "Cr", "Cr", "Cr", "Cr", "Cr", "Cr", "Cr", "Cr", "Cr", "Cr", "Cr", "Cr", "Cr", "Cr", "Cr", "Cr", "Cr", "Cr", "Cr", "Cr", "Cr", "Cr", "Cr", "Cr", "Cr", "Cr", "Cr", "Cr", "Cr", "Cr", "Cr", "Cr"], "cartesian_positions_angstrom": [[-0.397, 0.09, -15.278], [-3.152, 0.094, -15.269], [-5.905, 0.09, -15.276], [-8.652, 2.813, -15.279], [-8.661, 0.089, -15.279], [-0.405, 2.816, -15.258], [-5.899, 2.815, -15.256], [-3.152, 2.819, -15.227], [-7.286, 1.45, -13.776], [-10.027, -1.273, -13.776], [-1.768, 1.442, -13.753], [-10.025, 1.454, -13.771], [-7.287, -1.27, -13.77], [-4.534, 1.441, -13.749], [-1.767, 4.197, -13.743], [-4.532, 4.196, -13.739], [-3.148, 0.096, -12.42], [-0.202, 0.073, -12.417], [-6.1, 0.074, -12.417], [-8.371, 2.792, -12.393], [-8.941, 0.068, -12.393], [-0.706, 2.81, -12.369], [-5.607, 2.807, -12.362], [-3.163, 2.801, -12.222], [-1.626, 2.728, -10.601], [-4.666, 2.726, -10.602], [-7.841, 2.719, -10.535], [-9.453, -0.004, -10.531], [-0.001, 5.435, -10.507], [-6.286, -0.013, -10.505], [-3.144, -0.02, -10.501], [-4.711, -0.924, -9.861], [-1.578, 4.525, -9.861], [-0.008, 1.793, -9.857], [-6.281, 1.791, -9.853], [-7.858, -0.922, -9.856], [-9.44, 1.803, -9.856], [-3.144, 1.757, -9.799], [-0.01, 1.821, -7.92], [-6.28, 1.821, -7.918], [-4.717, -0.914, -7.912], [-1.573, 4.534, -7.912], [-7.865, -0.907, -7.912], [-9.433, 1.817, -7.912], [-3.145, 1.816, -7.889], [-6.29, -0.002, -7.316], [-0.001, -0.001, -7.317], [-9.437, 0.001, -7.315], [-7.862, 2.726, -7.314], [-3.145, -0.011, -7.303], [-4.721, 2.728, -7.298], [-1.569, 2.728, -7.299], [-9.439, 0.0, -5.44], [-6.292, 0.002, -5.44], [-7.863, 2.724, -5.439], [-3.146, -0.001, -5.432], [-4.72, 2.725, -5.429], [-0.001, 0.002, -5.44], [-1.573, 2.725, -5.43], [-11.008, -0.908, -4.75], [-7.865, -0.907, -4.753], [-9.437, 1.817, -4.753], [-4.721, -0.906, -4.748], [-6.293, 1.816, -4.749], [-1.571, 4.542, -4.749], [-3.146, 1.816, -4.748], [-11.009, -0.908, -2.798], [-7.864, -0.908, -2.798], [-9.436, 1.816, -2.798], [-4.718, -0.908, -2.798], [-6.291, 1.816, -2.798], [-1.573, 4.54, -2.798], [-3.145, 1.816, -2.798], [-9.436, 0.0, -2.226], [-6.291, 0.0, -2.226], [-7.864, 2.724, -2.226], [-3.145, 0.0, -2.226], [-4.718, 2.724, -2.226], [0.0, 0.0, -2.226], [-1.573, 2.724, -2.226], [-9.436, 0.0, -0.334], [-6.291, 0.0, -0.334], [-7.864, 2.724, -0.334], [-3.145, 0.0, -0.334], [-4.718, 2.724, -0.334], [0.0, 0.0, -0.334], [-1.573, 2.724, -0.334], [-11.009, -0.908, 0.334], [-7.864, -0.908, 0.334], [-9.436, 1.816, 0.334], [-4.718, -0.908, 0.334], [-6.291, 1.816, 0.334], [-1.573, 4.54, 0.334], [-3.145, 1.816, 0.334], [-11.009, -0.908, 2.3], [-7.864, -0.908, 2.3], [-9.436, 1.816, 2.3], [-4.718, -0.908, 2.3], [-6.291, 1.816, 2.3], [-1.573, 4.54, 2.3], [-3.145, 1.816, 2.3], [-9.436, 0.0, 2.872], [-6.291, 0.0, 2.872], [-7.864, 2.724, 2.872], [-3.145, 0.0, 2.872], [-4.718, 2.724, 2.872], [0.0, 0.0, 2.872], [-1.573, 2.724, 2.872], [-9.425, 0.0, 4.778], [-6.284, 0.0, 4.785], [-7.872, 2.725, 4.778], [-3.153, 0.001, 4.785], [-4.72, 2.726, 4.78], [-0.013, -0.0, 4.778], [-1.567, 2.725, 4.78], [-10.998, -0.906, 5.404], [-7.852, -0.91, 5.411], [-9.449, 1.818, 5.404], [-4.718, -0.914, 5.425], [-6.296, 1.822, 5.415], [-1.585, 4.539, 5.414], [-3.143, 1.823, 5.416], [-6.32, 1.839, 7.393], [-3.124, 1.841, 7.395], [-4.726, 2.723, 8.016], [-7.934, 2.737, 7.974], [-1.51, 2.735, 7.972], [-9.487, 1.825, 7.396], [-10.96, -0.898, 7.394], [-7.831, -0.906, 7.421], [-1.605, 4.544, 7.427], [-4.718, -0.912, 7.455], [-9.378, 0.027, 7.946], [-0.055, 0.028, 7.951], [-3.167, 0.04, 7.953], [-6.271, 0.039, 7.95], [-3.312, 0.176, 9.904], [-6.1, 0.175, 9.899], [-8.878, 0.164, 9.89], [-0.506, 0.163, 9.894], [-6.034, 2.897, 9.981], [-3.36, 2.898, 10.003], [-0.657, 2.888, 9.906], [-8.761, 2.889, 9.914], [-4.71, -1.149, 10.43], [-7.443, -1.18, 10.407], [-1.954, 4.285, 10.405], [-4.709, 1.492, 10.427], [-7.446, 1.504, 10.417], [-1.95, 1.488, 10.416], [-10.217, -1.182, 10.403], [-10.213, 1.496, 10.404], [-6.075, 0.156, 12.017], [-3.316, 0.156, 12.016], [-6.068, 2.885, 12.013], [-8.826, 0.158, 11.987], [-3.322, 2.885, 12.014], [-0.561, 0.159, 11.986], [-8.819, 2.886, 11.979], [-0.578, 2.887, 11.982], [-4.699, 1.522, 13.402], [-7.452, 1.523, 13.385], [-1.946, 1.522, 13.386], [-10.203, 1.522, 13.37], [-4.698, -1.202, 13.396], [-10.202, -1.202, 13.369], [-7.451, -1.202, 13.383], [-1.946, 4.246, 13.384], [-6.075, 2.883, 14.838], [-8.827, 2.882, 14.818], [-0.569, 0.158, 14.818], [-3.322, 0.158, 14.838], [-6.076, 0.159, 14.839], [-8.828, 0.158, 14.817], [-0.571, 2.882, 14.816], [-3.323, 2.883, 14.841], [-4.7, -1.203, 16.264], [-7.452, -1.204, 16.249], [-10.203, -1.204, 16.236], [-1.947, 1.52, 16.246], [-4.7, 1.521, 16.257], [-7.453, 1.52, 16.246], [-10.206, 1.52, 16.236], [-1.948, 4.244, 16.249], [-3.325, 0.161, 17.705], [-6.077, 0.161, 17.707], [-8.829, 0.158, 17.686], [-0.573, 2.881, 17.685], [-3.326, 2.881, 17.705], [-6.077, 2.881, 17.706], [-8.829, 2.881, 17.686], [-0.573, 0.157, 17.686]]}, "structure_relaxed_in_r2scan": {"lattice_angstrom": [[0.0, 5.448, 0.0], [-11.009, -2.724, 0.0], [-1.532, 1.443, 34.531]], "species": ["Cr", "Cr", "Cr", "Cr", "Cr", "Cr", "Cr", "Cr", "Cr", "Cr", "Cr", "Cr", "Cr", "Cr", "Cr", "Cr", "Cr", "Cr", "Cr", "Cr", "Cr", "Cr", "Cr", "Cr", "N", "N", "N", "N", "N", "N", "N", "Ga", "Ga", "Ga", "Ga", "Ga", "Ga", "Ga", "N", "N", "N", "N", "N", "N", "N", "Al", "Al", "Al", "Al", "Al", "Al", "Al", "N", "N", "N", "N", "N", "N", "N", "Ga", "Ga", "Ga", "Ga", "Ga", "Ga", "Ga", "N", "N", "N", "N", "N", "N", "N", "Al", "Al", "Al", "Al", "Al", "Al", "Al", "N", "N", "N", "N", "N", "N", "N", "Ga", "Ga", "Ga", "Ga", "Ga", "Ga", "Ga", "N", "N", "N", "N", "N", "N", "N", "Al", "Al", "Al", "Al", "Al", "Al", "Al", "N", "N", "N", "N", "N", "N", "N", "Ga", "Ga", "Ga", "Ga", "Ga", "Ga", "Ga", "N", "N", "Al", "Al", "Al", "N", "N", "N", "N", "N", "Al", "Al", "Al", "Al", "N", "N", "N", "N", "N", "N", "N", "N", "Cr", "Cr", "Cr", "Cr", "Cr", "Cr", "Cr", "Cr", "Cr", "Cr", "Cr", "Cr", "Cr", "Cr", "Cr", "Cr", "Cr", "Cr", "Cr", "Cr", "Cr", "Cr", "Cr", "Cr", "Cr", "Cr", "Cr", "Cr", "Cr", "Cr", "Cr", "Cr", "Cr", "Cr", "Cr", "Cr", "Cr", "Cr", "Cr", "Cr", "Cr", "Cr", "Cr", "Cr", "Cr", "Cr", "Cr", "Cr"], "cartesian_positions_angstrom": [[-0.397, 0.086, -15.339], [-3.145, 0.088, -15.356], [-5.893, 0.086, -15.337], [-8.658, 2.801, -15.328], [-8.64, 0.078, -15.328], [-0.393, 2.811, -15.311], [-5.897, 2.812, -15.31], [-3.144, 2.818, -15.277], [-7.275, 1.435, -13.802], [-10.025, -1.289, -13.802], [-1.77, 1.437, -13.816], [-10.013, 1.434, -13.795], [-7.285, -1.29, -13.794], [-4.52, 1.437, -13.812], [-1.769, 4.194, -13.792], [-4.523, 4.193, -13.792], [-3.148, 0.17, -12.466], [-0.142, 0.032, -12.444], [-6.143, 0.035, -12.444], [-8.341, 2.765, -12.39], [-8.959, 0.037, -12.392], [-0.762, 2.809, -12.409], [-5.525, 2.812, -12.408], [-3.138, 2.78, -12.184], [-1.618, 2.723, -10.569], [-4.674, 2.723, -10.568], [-7.855, 2.721, -10.5], [-9.445, -0.004, -10.5], [-0.002, 5.432, -10.479], [-6.289, -0.015, -10.48], [-3.147, -0.02, -10.492], [-4.715, -0.918, -9.866], [-1.577, 4.53, -9.866], [-0.008, 1.792, -9.873], [-6.283, 1.793, -9.872], [-7.858, -0.919, -9.855], [-9.442, 1.804, -9.855], [-3.146, 1.749, -9.797], [-0.01, 1.821, -7.902], [-6.282, 1.821, -7.901], [-4.715, -0.913, -7.888], [-1.576, 4.534, -7.889], [-7.866, -0.907, -7.884], [-9.434, 1.817, -7.884], [-3.146, 1.816, -7.87], [-6.29, -0.0, -7.323], [-0.002, -0.0, -7.324], [-9.439, 0.001, -7.321], [-7.862, 2.725, -7.321], [-3.146, -0.012, -7.306], [-4.724, 2.728, -7.306], [-1.568, 2.728, -7.307], [-9.438, -0.001, -5.425], [-6.291, 0.001, -5.427], [-7.862, 2.723, -5.425], [-3.146, -0.001, -5.418], [-4.719, 2.724, -5.418], [-0.0, 0.001, -5.427], [-1.572, 2.724, -5.418], [-11.008, -0.909, -4.758], [-7.864, -0.908, -4.763], [-9.436, 1.816, -4.763], [-4.721, -0.907, -4.758], [-6.293, 1.815, -4.758], [-1.57, 4.541, -4.758], [-3.146, 1.816, -4.757], [-11.009, -0.908, -2.798], [-7.864, -0.908, -2.798], [-9.436, 1.816, -2.798], [-4.718, -0.908, -2.798], [-6.291, 1.816, -2.798], [-1.573, 4.54, -2.798], [-3.145, 1.816, -2.798], [-9.436, 0.0, -2.226], [-6.291, 0.0, -2.226], [-7.864, 2.724, -2.226], [-3.145, 0.0, -2.226], [-4.718, 2.724, -2.226], [0.0, 0.0, -2.226], [-1.573, 2.724, -2.226], [-9.436, 0.0, -0.334], [-6.291, 0.0, -0.334], [-7.864, 2.724, -0.334], [-3.145, 0.0, -0.334], [-4.718, 2.724, -0.334], [0.0, 0.0, -0.334], [-1.573, 2.724, -0.334], [-11.009, -0.908, 0.334], [-7.864, -0.908, 0.334], [-9.436, 1.816, 0.334], [-4.718, -0.908, 0.334], [-6.291, 1.816, 0.334], [-1.573, 4.54, 0.334], [-3.145, 1.816, 0.334], [-11.009, -0.908, 2.3], [-7.864, -0.908, 2.3], [-9.436, 1.816, 2.3], [-4.718, -0.908, 2.3], [-6.291, 1.816, 2.3], [-1.573, 4.54, 2.3], [-3.145, 1.816, 2.3], [-9.436, 0.0, 2.872], [-6.291, 0.0, 2.872], [-7.864, 2.724, 2.872], [-3.145, 0.0, 2.872], [-4.718, 2.724, 2.872], [0.0, 0.0, 2.872], [-1.573, 2.724, 2.872], [-9.428, 0.006, 4.761], [-6.288, -0.003, 4.776], [-7.883, 2.724, 4.751], [-3.147, 0.007, 4.768], [-4.714, 2.722, 4.758], [-0.01, -0.003, 4.77], [-1.572, 2.725, 4.769], [-10.997, -0.903, 5.418], [-7.866, -0.921, 5.425], [-9.445, 1.817, 5.437], [-4.705, -0.921, 5.428], [-6.305, 1.837, 5.412], [-1.588, 4.538, 5.437], [-3.145, 1.823, 5.449], [-6.34, 1.859, 7.346], [-3.131, 1.846, 7.417], [-4.758, 2.711, 8.038], [-7.935, 2.74, 8.066], [-1.502, 2.738, 8.004], [-9.477, 1.825, 7.406], [-10.955, -0.893, 7.37], [-7.847, -0.918, 7.391], [-1.611, 4.548, 7.413], [-4.702, -0.926, 7.399], [-9.37, 0.025, 7.986], [-0.05, 0.032, 7.947], [-3.176, 0.04, 8.002], [-6.272, 0.037, 7.849], [-3.295, 0.162, 9.939], [-6.071, 0.173, 9.689], [-8.86, 0.162, 9.914], [-0.447, 0.165, 9.834], [-6.018, 2.903, 10.01], [-3.338, 2.9, 10.212], [-0.67, 2.892, 9.852], [-8.69, 2.894, 9.999], [-4.782, -1.082, 10.509], [-7.329, -1.1, 10.489], [-1.862, 4.332, 10.496], [-4.792, 1.42, 10.473], [-7.319, 1.424, 10.488], [-1.849, 1.432, 10.484], [-10.249, -1.151, 10.48], [-10.254, 1.456, 10.48], [-6.045, 0.168, 12.162], [-3.302, 0.169, 12.059], [-6.046, 2.899, 12.069], [-8.797, 0.169, 12.035], [-3.297, 2.895, 12.107], [-0.532, 0.165, 12.046], [-8.788, 2.895, 12.036], [-0.552, 2.895, 12.032], [-4.668, 1.531, 13.469], [-7.438, 1.534, 13.453], [-1.921, 1.526, 13.444], [-10.176, 1.53, 13.433], [-4.669, -1.197, 13.47], [-10.176, -1.197, 13.43], [-7.439, -1.198, 13.451], [-1.92, 4.253, 13.446], [-6.052, 2.894, 14.931], [-8.801, 2.891, 14.921], [-0.539, 0.168, 14.914], [-3.292, 0.17, 14.927], [-6.055, 0.169, 14.942], [-8.812, 0.167, 14.913], [-0.549, 2.891, 14.91], [-3.302, 2.895, 14.946], [-4.677, -1.194, 16.357], [-7.435, -1.196, 16.344], [-10.183, -1.197, 16.332], [-1.922, 1.526, 16.337], [-4.676, 1.53, 16.338], [-7.43, 1.527, 16.342], [-10.18, 1.527, 16.334], [-1.92, 4.252, 16.341], [-3.301, 0.172, 17.814], [-6.056, 0.172, 17.817], [-8.808, 0.163, 17.807], [-0.549, 2.883, 17.804], [-3.301, 2.89, 17.812], [-6.053, 2.89, 17.81], [-8.805, 2.885, 17.804], [-0.548, 0.162, 17.809]]}}, {"contact_face": "(310)", "contact_strains_percent": [2.1, -0.6], "area_angstrom2": 51.4, "formula": "Al24Cr53Ga24N55", "electron_barrier_eV": 0.67, "hole_barrier_eV": 3.52, "interface_energy_J_per_m2": 1.95, "rough_electron_barrier_at_the_opposite_face_eV": 1.83, "k_mesh": [4, 4, 1], "largest_force_eV_per_angstrom": 0.136, "relaxation_settled": true, "thickest_mixed_layer_angstrom": 0.9, "contact_atoms": 53, "contact_atoms_over_3.6_angstrom_from_the_semiconductors": 23, "structure_from_the_learned_potential": {"lattice_angstrom": [[-6.291, 0.0, 0.0], [1.573, -8.172, 0.0], [-1.894, -3.442, 33.574]], "species": ["Cr", "Cr", "Cr", "Cr", "Cr", "Cr", "Cr", "Cr", "Cr", "N", "Cr", "Cr", "Cr", "Cr", "Cr", "Cr", "N", "N", "N", "N", "N", "N", "Ga", "Ga", "Ga", "Ga", "Ga", "Ga", "N", "N", "N", "N", "N", "N", "Al", "Al", "Al", "Al", "Al", "Al", "N", "N", "N", "N", "N", "N", "Ga", "Ga", "Ga", "Ga", "Ga", "Ga", "N", "N", "N", "N", "N", "N", "Al", "Al", "Al", "Al", "Al", "Al", "N", "N", "N", "N", "N", "N", "Ga", "Ga", "Ga", "Ga", "Ga", "Ga", "N", "N", "N", "N", "N", "N", "Al", "Al", "Al", "Al", "Al", "Al", "N", "N", "N", "N", "N", "N", "Ga", "Ga", "Ga", "Ga", "Ga", "Ga", "Al", "N", "N", "N", "N", "Al", "N", "Al", "N", "Al", "Al", "Al", "N", "Cr", "N", "N", "N", "Cr", "N", "Cr", "Cr", "Cr", "Cr", "N", "Cr", "Cr", "Cr", "Cr", "Cr", "Cr", "Cr", "Cr", "Cr", "Cr", "Cr", "Cr", "Cr", "Cr", "Cr", "Cr", "Cr", "Cr", "Cr", "Cr", "Cr", "Cr", "Cr", "Cr", "Cr", "Cr", "Cr", "Cr", "Cr", "Cr", "Cr", "Cr"], "cartesian_positions_angstrom": [[-2.074, -1.989, -14.835], [-2.478, -8.088, -14.726], [-4.439, -6.05, -14.668], [-0.107, -3.991, -14.602], [-4.006, -3.794, -13.773], [-2.069, -5.8, -13.766], [-0.121, -7.838, -13.739], [0.236, -1.748, -13.746], [-3.6, -1.431, -13.068], [-1.6, -1.443, -13.022], [0.255, -5.533, -12.68], [-1.648, -3.289, -12.66], [-4.119, -7.71, -12.55], [-3.583, -5.5, -12.187], [-1.863, -7.601, -12.166], [-5.312, -3.213, -12.172], [-4.661, -8.141, -10.646], [-1.582, -2.801, -10.63], [0.022, -5.443, -10.594], [-4.772, -2.73, -10.441], [-1.543, -8.132, -10.423], [-3.158, -5.434, -10.381], [-1.506, -0.954, -10.015], [-4.733, -0.895, -9.871], [-3.152, -3.586, -9.846], [-4.768, -6.388, -9.824], [-1.526, -6.282, -9.79], [-0.078, -3.678, -9.779], [-1.548, -0.922, -7.986], [-4.719, -0.904, -7.92], [-3.148, -3.619, -7.896], [-4.731, -6.364, -7.885], [-1.56, -6.343, -7.87], [-0.014, -3.644, -7.865], [-3.124, -0.014, -7.354], [-0.005, -0.014, -7.322], [-3.151, -5.442, -7.313], [-4.72, -2.716, -7.314], [-1.582, -2.708, -7.31], [0.004, -5.452, -7.265], [-3.148, -5.447, -5.431], [-4.722, -2.722, -5.433], [0.001, -5.447, -5.402], [-1.576, -2.717, -5.43], [-1.567, -8.176, -5.457], [-0.002, -0.003, -5.438], [-4.715, -6.36, -4.75], [-0.003, -3.624, -4.75], [-1.577, -6.363, -4.757], [-3.148, -3.63, -4.755], [-4.714, -0.905, -4.762], [-1.574, -0.904, -4.753], [-4.718, -6.356, -2.798], [0.0, -3.632, -2.798], [-1.573, -6.356, -2.798], [-3.145, -3.632, -2.798], [-4.718, -0.908, -2.798], [-1.573, -0.908, -2.798], [-3.145, -5.448, -2.226], [-4.718, -2.724, -2.226], [0.0, -5.448, -2.226], [-1.573, -2.724, -2.226], [-1.573, -8.172, -2.226], [0.0, 0.0, -2.226], [-3.145, -5.448, -0.334], [-4.718, -2.724, -0.334], [0.0, -5.448, -0.334], [-1.573, -2.724, -0.334], [-1.573, -8.172, -0.334], [0.0, 0.0, -0.334], [-4.718, -6.356, 0.334], [0.0, -3.632, 0.334], [-1.573, -6.356, 0.334], [-3.145, -3.632, 0.334], [-4.718, -0.908, 0.334], [-1.573, -0.908, 0.334], [-4.718, -6.356, 2.3], [0.0, -3.632, 2.3], [-1.573, -6.356, 2.3], [-3.145, -3.632, 2.3], [-4.718, -0.908, 2.3], [-1.573, -0.908, 2.3], [-3.145, -5.448, 2.872], [-4.718, -2.724, 2.872], [0.0, -5.448, 2.872], [-1.573, -2.724, 2.872], [-1.573, -8.172, 2.872], [0.0, 0.0, 2.872], [-3.146, -5.466, 4.787], [-4.73, -2.71, 4.792], [-0.007, -5.449, 4.791], [-1.568, -2.716, 4.788], [-1.55, -8.175, 4.784], [-0.016, 0.003, 4.782], [-4.732, -6.364, 5.413], [-0.007, -3.638, 5.406], [-1.566, -6.373, 5.422], [-3.147, -3.634, 5.348], [-4.717, -0.866, 5.402], [-1.564, -0.91, 5.456], [-3.157, -5.443, 7.775], [-3.166, -3.652, 7.321], [-4.712, -0.837, 7.35], [-4.721, -6.35, 7.423], [-1.582, -6.368, 7.444], [-4.699, -2.659, 7.782], [-0.009, -3.653, 7.454], [-1.625, -2.794, 7.939], [-1.554, -0.937, 7.507], [-0.002, -5.483, 8.003], [-4.676, -8.145, 8.051], [-1.585, -8.189, 8.061], [-4.663, -2.478, 9.597], [0.142, -3.469, 9.976], [-1.808, -3.199, 9.87], [-0.082, -5.425, 9.888], [-2.918, -0.134, 9.913], [-1.393, -1.257, 10.145], [-4.731, -7.992, 9.959], [-0.081, -7.138, 10.776], [-3.572, -3.303, 10.847], [-5.372, -1.253, 10.876], [-1.764, -5.111, 10.829], [-3.654, -5.251, 10.816], [-3.805, -7.046, 11.546], [0.768, -4.967, 11.645], [-3.223, -0.799, 11.737], [-1.263, -2.911, 11.793], [-5.231, -2.751, 12.651], [-0.929, -0.69, 12.659], [-1.349, -6.779, 12.657], [-3.278, -4.788, 12.756], [-2.935, -2.537, 13.527], [-0.946, -4.59, 13.515], [-4.9, -0.472, 13.497], [1.009, -6.642, 13.411], [-2.574, -0.278, 14.422], [-0.605, -2.319, 14.43], [-2.976, -6.415, 14.399], [-4.942, -4.383, 14.411], [-0.655, -6.211, 15.316], [-0.255, -0.075, 15.308], [-2.608, -4.151, 15.339], [-4.58, -2.11, 15.327], [-0.3, -3.954, 16.193], [-4.635, -6.017, 16.149], [-2.261, -1.914, 16.222], [-2.65, -8.045, 16.226], [0.063, -1.704, 17.126], [-4.263, -3.739, 17.099], [-0.335, -7.84, 17.124], [-2.291, -5.79, 17.105], [-4.274, -7.639, 18.005], [-3.89, -1.481, 18.041], [0.008, -5.601, 17.967], [-1.927, -3.516, 18.038]]}, "structure_relaxed_in_r2scan": {"lattice_angstrom": [[-6.291, 0.0, 0.0], [1.573, -8.172, 0.0], [-1.957, -3.413, 33.583]], "species": ["Cr", "Cr", "Cr", "Cr", "Cr", "Cr", "Cr", "Cr", "Cr", "N", "Cr", "Cr", "Cr", "Cr", "Cr", "Cr", "N", "N", "N", "N", "N", "N", "Ga", "Ga", "Ga", "Ga", "Ga", "Ga", "N", "N", "N", "N", "N", "N", "Al", "Al", "Al", "Al", "Al", "Al", "N", "N", "N", "N", "N", "N", "Ga", "Ga", "Ga", "Ga", "Ga", "Ga", "N", "N", "N", "N", "N", "N", "Al", "Al", "Al", "Al", "Al", "Al", "N", "N", "N", "N", "N", "N", "Ga", "Ga", "Ga", "Ga", "Ga", "Ga", "N", "N", "N", "N", "N", "N", "Al", "Al", "Al", "Al", "Al", "Al", "N", "N", "N", "N", "N", "N", "Ga", "Ga", "Ga", "Ga", "Ga", "Ga", "Al", "N", "N", "N", "N", "Al", "N", "Al", "N", "Al", "Al", "Al", "N", "Cr", "N", "N", "N", "Cr", "N", "Cr", "Cr", "Cr", "Cr", "N", "Cr", "Cr", "Cr", "Cr", "Cr", "Cr", "Cr", "Cr", "Cr", "Cr", "Cr", "Cr", "Cr", "Cr", "Cr", "Cr", "Cr", "Cr", "Cr", "Cr", "Cr", "Cr", "Cr", "Cr", "Cr", "Cr", "Cr", "Cr", "Cr", "Cr", "Cr", "Cr"], "cartesian_positions_angstrom": [[-2.112, -1.983, -14.82], [-2.495, -8.079, -14.697], [-4.471, -6.051, -14.671], [-0.139, -4.008, -14.569], [-4.007, -3.804, -13.77], [-2.129, -5.816, -13.772], [-0.146, -7.842, -13.721], [0.23, -1.706, -13.741], [-3.633, -1.476, -13.015], [-1.596, -1.456, -13.018], [0.205, -5.562, -12.76], [-1.726, -3.286, -12.7], [-4.12, -7.667, -12.609], [-3.626, -5.457, -12.178], [-1.852, -7.598, -12.166], [-5.28, -3.186, -12.173], [-4.671, -8.134, -10.628], [-1.585, -2.795, -10.592], [0.009, -5.44, -10.56], [-4.77, -2.727, -10.405], [-1.565, -8.148, -10.41], [-3.175, -5.428, -10.357], [-1.507, -0.946, -10.017], [-4.756, -0.889, -9.86], [-3.153, -3.583, -9.832], [-4.785, -6.386, -9.827], [-1.541, -6.284, -9.808], [-0.078, -3.68, -9.786], [-1.552, -0.919, -7.96], [-4.724, -0.903, -7.885], [-3.148, -3.619, -7.862], [-4.731, -6.362, -7.862], [-1.565, -6.345, -7.862], [-0.013, -3.644, -7.847], [-3.128, -0.011, -7.359], [-0.007, -0.01, -7.322], [-3.152, -5.443, -7.318], [-4.723, -2.716, -7.316], [-1.58, -2.708, -7.314], [0.001, -5.453, -7.278], [-3.148, -5.448, -5.418], [-4.722, -2.722, -5.417], [-0.0, -5.446, -5.394], [-1.576, -2.716, -5.416], [-1.567, -8.175, -5.443], [-0.003, -0.002, -5.42], [-4.716, -6.359, -4.761], [-0.004, -3.625, -4.76], [-1.577, -6.362, -4.767], [-3.148, -3.63, -4.766], [-4.714, -0.905, -4.772], [-1.575, -0.904, -4.762], [-4.718, -6.356, -2.798], [0.0, -3.632, -2.798], [-1.573, -6.356, -2.798], [-3.145, -3.632, -2.798], [-4.718, -0.908, -2.798], [-1.573, -0.908, -2.798], [-3.145, -5.448, -2.226], [-4.718, -2.724, -2.226], [0.0, -5.448, -2.226], [-1.573, -2.724, -2.226], [-1.573, -8.172, -2.226], [0.0, 0.0, -2.226], [-3.145, -5.448, -0.334], [-4.718, -2.724, -0.334], [0.0, -5.448, -0.334], [-1.573, -2.724, -0.334], [-1.573, -8.172, -0.334], [0.0, 0.0, -0.334], [-4.718, -6.356, 0.334], [0.0, -3.632, 0.334], [-1.573, -6.356, 0.334], [-3.145, -3.632, 0.334], [-4.718, -0.908, 0.334], [-1.573, -0.908, 0.334], [-4.718, -6.356, 2.3], [0.0, -3.632, 2.3], [-1.573, -6.356, 2.3], [-3.145, -3.632, 2.3], [-4.718, -0.908, 2.3], [-1.573, -0.908, 2.3], [-3.145, -5.448, 2.872], [-4.718, -2.724, 2.872], [0.0, -5.448, 2.872], [-1.573, -2.724, 2.872], [-1.573, -8.172, 2.872], [0.0, 0.0, 2.872], [-3.142, -5.466, 4.763], [-4.734, -2.709, 4.769], [0.002, -5.453, 4.774], [-1.574, -2.713, 4.768], [-1.553, -8.174, 4.769], [-0.015, 0.01, 4.773], [-4.717, -6.354, 5.449], [-0.013, -3.64, 5.413], [-1.566, -6.368, 5.441], [-3.153, -3.64, 5.366], [-4.718, -0.869, 5.416], [-1.566, -0.907, 5.471], [-3.119, -5.431, 7.921], [-3.178, -3.655, 7.302], [-4.714, -0.845, 7.352], [-4.699, -6.338, 7.435], [-1.565, -6.373, 7.415], [-4.718, -2.674, 7.8], [-0.018, -3.651, 7.384], [-1.628, -2.805, 7.931], [-1.552, -0.935, 7.482], [0.005, -5.467, 8.014], [-4.681, -8.138, 8.06], [-1.579, -8.184, 8.062], [-4.706, -2.5, 9.602], [0.083, -3.457, 10.171], [-1.846, -3.188, 9.816], [-0.133, -5.426, 9.878], [-2.945, -0.122, 9.92], [-1.463, -1.276, 10.199], [-4.777, -8.004, 9.962], [-0.112, -7.102, 10.773], [-3.599, -3.285, 10.854], [-5.41, -1.248, 10.83], [-1.834, -5.058, 10.843], [-3.725, -5.221, 10.968], [-3.9, -7.016, 11.635], [0.695, -4.964, 11.701], [-3.281, -0.76, 11.741], [-1.354, -2.863, 11.825], [-5.298, -2.691, 12.683], [-1.017, -0.646, 12.706], [-1.423, -6.736, 12.677], [-3.34, -4.732, 12.821], [-3.027, -2.483, 13.582], [-1.02, -4.549, 13.575], [-4.986, -0.438, 13.52], [0.92, -6.616, 13.507], [-2.665, -0.249, 14.453], [-0.692, -2.289, 14.454], [-3.066, -6.398, 14.447], [-5.03, -4.347, 14.468], [-0.742, -6.175, 15.34], [-0.342, -0.038, 15.343], [-2.694, -4.121, 15.371], [-4.667, -2.082, 15.342], [-0.378, -3.914, 16.243], [-4.722, -5.975, 16.2], [-2.339, -1.878, 16.247], [-2.734, -8.004, 16.256], [-0.023, -1.672, 17.142], [-4.347, -3.704, 17.13], [-0.421, -7.809, 17.151], [-2.367, -5.764, 17.119], [-4.362, -7.617, 18.012], [-3.981, -1.476, 18.046], [-0.097, -5.574, 18.001], [-2.015, -3.489, 18.037]]}}], "notes_on_the_results": {"notes": ["in cell 3 one or more of the contact's atoms have at least four N neighbours, as in their nitride, which the mixed layer's thickness can miss; the barrier is that of this reacted interface", "in cells 1, 2, 3 and 4 the two interfaces together hold much more N than the semiconductor's formula gives, as the search could add and remove atoms; a real contact with less N to draw on could have another barrier", "the search could add or remove atoms at the chemical potentials given, as if from a reservoir, and the interface energy includes what that gained; had the two crystals been their only source, with pure elements left over or the alloy's proportions shifted, the same cells would give 2.36 J/m², or less if those elements reacted in turn"]}, "run_times": ["structure search with the learned potential PET-MAD, 8 runs (140 to 234 atoms): 736 to 1,136 s each on 16 vCPUs (AMD EPYC).", "r²SCAN relaxation in our DFT code, 4 runs (156 to 234 atoms): 251 to 1,136 s each on 16 vCPUs (AMD EPYC).", "r²SCAN single point in our DFT code (176 atoms): 3,160 s on 16 vCPUs (AMD EPYC).", "r²SCAN single point in our DFT code (234 atoms): 261 s on 60 vCPUs (AMD EPYC).", "r²SCAN single point in our DFT code, 2 runs (156 to 192 atoms): 168 to 250 s each on 16 vCPUs (AMD EPYC)."]}